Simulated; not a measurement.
{"formula": "Tl2SnF6", "space_group": "P-3m1", "property": "phonon spectrum", "method": {"name": "harmonic phonons by finite displacements in r²SCAN", "program": "The DFT code for the forces and phonopy 4.13 for the interpolation, with our own scripts for the force constants and sums", "known_error": "In our tests of r²SCAN on insulators without moments, the highest optical frequency at Γ, without any longitudinal shift, was typically 1.3% from the measured one (91 crystals) and the entropy at 298 K 1.2% (62), with nine in ten within about 6 and 4%, but one soft polar mode was 30% too low."}, "notes": ["The force constants are from frozen waves at 6 distinct wavevectors, on a superlattice that is at least 12 Å across.", "The LO–TO splitting is from Born charges and ε∞ found by perturbation theory with r²SCAN.", "The optical frequencies at Γ are without the shift of the longitudinal modes.", "The sums over the modes are given whether or not the crystal survives to each temperature, and leave out anharmonicity and thermal expansion.", "An instability between the calculated wavevectors could be missed, as could a weak one to a uniform strain.", "The Debye temperature is that of a Debye spectrum with the same mean frequency, and can lie far from the usual one, which rests on the sound waves.", "The dispersion's lines are in the reciprocal axes of the conventional cell, and run from Γ up to the wave that doubles the primitive cell. A point with * is interpolated, which is least sure for the lowest branches, and can make a real mode imaginary. At ζ = 0 the longitudinal modes have their shift for that direction.", "The vibrations are calculated without spin–orbit coupling, which can shift them with such heavy atoms.", "The remaining notes are on the crystal's structure and ground state.", "Without spin–orbit coupling, the gap in r²SCAN of a halide of Tl or Pb is typically about 10% too narrow.", "With spin–orbit coupling a gap in r²SCAN is usually too narrow, so it needn't be nearer the real one than the gap without."], "caution": "The crystal's structure or ground state is in some doubt; see the notes after the results.", "values": {"has_imaginary_modes": false, "highest_frequency_cm-1": 575, "optical_frequencies_at_gamma_cm-1": [36, 45, 49, 49, 49, 52, 52, 65, 65, 160, 160, 168, 198, 215, 215, 225, 225, 243, 444, 444, 527, 535, 535, 555], "highest_longitudinal_frequency_at_gamma_cm-1": 575, "frequencies_at_zone_boundary_cm-1": {"L": [27, 28, 30, 45, 49, 56, 67, 71, 77, 80, 84, 86, 124, 133, 166, 207, 225, 228, 245, 252, 262, 448, 465, 526, 532, 537, 553], "M": [28, 30, 30, 34, 37, 50, 63, 63, 69, 75, 86, 88, 155, 166, 175, 193, 216, 228, 241, 244, 265, 446, 464, 517, 532, 555, 568], "A": [35, 35, 42, 42, 43, 59, 59, 60, 68, 68, 73, 86, 129, 129, 160, 219, 224, 224, 226, 226, 265, 451, 451, 531, 531, 552, 557]}, "dispersion_cm-1": {"(ζ, 0, 0)": {"ζ = 0": [0, 0, 0, 36, 45, 49, 49, 49, 52, 65, 65, 106, 160, 163, 168, 198, 215, 215, 225, 243, 274, 444, 444, 527, 535, 555, 575], "ζ = 1/4*": [17, 20, 33, 40, 42, 44, 50, 55, 61, 70, 76, 100, 158, 164, 171, 195, 215, 226, 228, 243, 270, 445, 453, 523, 534, 555, 572], "ζ = 1/2": [28, 30, 30, 34, 37, 50, 63, 63, 69, 75, 86, 88, 155, 166, 175, 193, 216, 228, 241, 244, 265, 446, 464, 517, 532, 555, 568]}, "(ζ, ζ, 0)": {"ζ = 0": [0, 0, 0, 36, 45, 49, 49, 49, 52, 65, 65, 106, 160, 163, 168, 198, 215, 215, 225, 243, 274, 444, 444, 527, 535, 555, 575], "ζ = 1/3*": [24, 28, 28, 45, 45, 47, 67, 69, 74, 74, 83, 83, 162, 162, 175, 193, 222, 222, 244, 254, 254, 455, 455, 516, 551, 551, 555], "ζ = 1/2": [28, 30, 30, 34, 37, 50, 63, 63, 69, 75, 86, 88, 155, 166, 175, 193, 216, 228, 241, 244, 265, 446, 464, 517, 532, 555, 568]}, "(0, 0, ζ)": {"ζ = 0": [0, 0, 0, 36, 49, 49, 49, 52, 52, 65, 65, 93, 160, 160, 168, 215, 215, 225, 225, 243, 244, 444, 444, 535, 535, 555, 570], "ζ = 1/4": [22, 22, 38, 42, 46, 46, 53, 53, 62, 66, 66, 90, 145, 145, 164, 221, 221, 224, 224, 225, 260, 447, 447, 533, 533, 553, 564], "ζ = 1/2": [35, 35, 42, 42, 43, 59, 59, 60, 68, 68, 73, 86, 129, 129, 160, 219, 224, 224, 226, 226, 265, 451, 451, 531, 531, 552, 557]}}, "density_of_states": {"bin_width_cm-1": 40, "percent_of_modes": [12, 27, 5, 7, 6, 12, 9, 0, 0, 0, 0, 7, 1, 13, 1]}, "mean_frequency_cm-1": 207, "mean_frequency_by_element_cm-1": {"Tl": 42, "Sn": 211, "F": 261}, "debye_temperature_of_the_mean_frequency_K": 397, "widest_gap_cm-1": 170, "branch_groups": [{"branches": 12, "range_cm-1": [0, 106], "kinetic_energy_percent": {"Tl": 50, "F": 37, "Sn": 13}}, {"branches": 3, "range_cm-1": [124, 175], "kinetic_energy_percent": {"F": 99}}, {"branches": 6, "range_cm-1": [193, 274], "kinetic_energy_percent": {"F": 86, "Sn": 13}}, {"branches": 2, "range_cm-1": [444, 466], "kinetic_energy_percent": {"F": 100}}, {"branches": 4, "range_cm-1": [516, 575], "kinetic_energy_percent": {"F": 84, "Sn": 16}}], "zero_point_energy_meV_per_atom": 38.5, "vibrational_free_energy_meV_per_atom": {"50 K": 37, "100 K": 30, "200 K": 6, "298 K": -28, "600 K": -173, "1000 K": -424}, "vibrational_entropy_J_per_K_mol_atoms": {"50 K": 8.4, "100 K": 16.9, "200 K": 29.0, "298 K": 37.4, "600 K": 53.7, "1000 K": 66.1}, "isochoric_heat_capacity_J_per_K_mol_atoms": {"50 K": 9.9, "100 K": 14.9, "200 K": 19.8, "298 K": 22.1, "600 K": 24.1, "1000 K": 24.6}, "isochoric_specific_heat_at_298_K_J_per_g_K": 0.31, "mean_on_site_force_constant_N_per_m": {"Tl": 27, "Sn": 553, "F": 110}, "rms_displacement_along_one_axis_at_298_K_Å": {"Tl": 0.176, "Sn": 0.119, "F": 0.177}, "rms_displacement_along_one_axis_at_0_K_Å": {"Tl": 0.048, "Sn": 0.039, "F": 0.077}, "rms_displacement_by_axis_at_298_K_Å": {"Tl": {"c": 0.184, "perpendicular to c": 0.172}, "Sn": {"c": 0.123, "perpendicular to c": 0.118}, "F": {"c": 0.176, "perpendicular to c": 0.178}}}, "structure": {"cell": {"a": 6.042, "c": 4.798}, "sites": [["Tl", "2d", "1/3", "2/3", 0.3124], ["Sn", "1a", 0, 0, 0], ["F", "6i", 0.1574, 0.8426, 0.7715]], "relaxed_in": "r²SCAN", "starting_structure": "a calculated one from the Materials Project"}, "ground_state": {"method": "r²SCAN", "program": "dft", "energy_above_hull_meV_per_atom": 0, "magnetic_order": "none"}, "notes_on_the_results": {"notes": ["The zone's boundary is listed only where a wave doubles the cell. The softest mode there has 99% of its kinetic energy on Tl. Tl moves furthest.", "The remaining notes are on the crystal's structure and ground state.", "Learned potentials relaxed some other structures of this formula and put them higher, and DFT didn't calculate them, so one may still be lower."]}, "run_times": {"this_property": ["r²SCAN single point, 9 runs (9 atoms, 128 k-points): 10 to 23 s each on 4 vCPUs (AMD EPYC), summing to 3.0 min.", "r²SCAN single point, 34 runs: from 9 s (18 atoms, 4×4×4 k-mesh) to 42 s (36 atoms, 32 k-points) on 16 vCPUs (AMD EPYC), summing to 9.8 min.", "r²SCAN DFPT permittivity and Born charges with their ground state (9 atoms, 80 k-points, further k-points of its own for the field's response): 20 s on 4 vCPUs (AMD EPYC).", "phonopy, phonon spectrum and thermal properties from given force constants (9 atoms): 3 s on 4 vCPUs (AMD EPYC).", "phonopy, phonon density of states from given force constants (9 atoms): 2 s on 4 vCPUs (AMD EPYC).", "phonopy, phonon dispersion from given force constants (9 atoms): 2 s on 4 vCPUs (AMD EPYC).", "Together these used 2.8 vCPU-hours."]}}